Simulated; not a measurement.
{"formula": "La2Mg3In4", "space_group": "Cmce", "property": "relaxed structure and formation energy", "method": {"name": "r²SCAN", "program": "dft", "known_error": "On alloys and other crystals with few anions or none in our tests, it missed measured formation enthalpies by 0.05 eV per atom and volumes by 1.5% on average. Its competing phases and elements may have used any of our builds. Put on one zero, their energies agreed within 0.13 meV per atom in nine of ten, but about one magnetic run in fifty ended in another state."}, "notes": ["A learned potential took the relaxation's first steps, and DFT finished it. No distortion of lower symmetry was looked for, except any that an order of spins or orbitals brings, so the crystal may be unstable against one.", "The hull is built from a list of measured and predicted phases of these elements, in the same method. Most of those were relaxed by a learned potential and then loosely by DFT, which in a few left the potential's cell as it was.", "The states at the Fermi level are averaged over about 0.1 eV.", "A label such as Mg1 counts that element's sites, in the structure's order.", "The formation energy is relative to double hcp La, hcp Mg and tetragonal In.", "Our list of phases has no other structure of this formula, so none was compared."], "values": {"formation_energy_eV_per_atom": -0.439, "energy_above_hull_meV_per_atom": 56, "cohesive_energy_eV_per_atom": 2.95, "band_gap_eV": 0.0, "states_at_fermi_level_per_eV_per_atom": 0.53, "unenhanced_sommerfeld_coefficient_mJ_per_K2_per_mol_of_atoms": 1.24, "density_g_per_cm3": 5.64, "volume_Å3_per_atom": 26.5, "magnetic_order": "none", "dimensions_of_bonding": 3, "is_polar": false, "nearest_neighbours_Å": {"Mg–In": 2.89, "La–In": 3.45}, "neighbours": {"La": "8 In (7 at 3.45 to 3.55 and 1 at 3.99 Å), 7 Mg at 3.50 to 4.06 Å and 3 La (1 at 3.91 and 2 at 4.16 Å)", "Mg1": "6 In (4 at 2.89 and 2 at 2.98 Å) and 6 La (4 at 3.81 and 2 at 3.84 Å) [icosahedron]", "Mg2": "5 In (1 at 2.94, 2 at 2.98 and 2 at 3.03 Å), 2 Mg at 3.26 Å and 4 La (2 at 3.50 and 2 at 4.06 Å)", "In1": "3 Mg (2 at 2.89 and 1 at 2.94 Å), 4 In (2 at 3.26 and 2 at 3.37 Å) and 4 La (2 at 3.45 and 2 at 3.53 Å)", "In2": "5 Mg (3 at 2.98 and 2 at 3.03 Å), 2 In at 3.37 Å and 4 La (1 at 3.48, 2 at 3.55 and 1 at 3.99 Å)"}, "lowest_mixture_of_other_formulas": [{"formula": "LaMg2In2", "space_group": "I4/mmm", "share_of_atoms": 0.833, "formation_energy_eV_per_atom": -0.46, "structure_is_from": "OQMD"}, {"formula": "LaIn2", "space_group": "Imma", "share_of_atoms": 0.167, "formation_energy_eV_per_atom": -0.67, "structure_is_from": "the Materials Project"}], "energy_above_that_mixture_meV_per_atom": 56}, "structure": {"cell": {"a": 6.528, "b": 17.214, "c": 8.488}, "sites": [["La", "8f", 0, 0.1028, 0.4015], ["Mg", "4a", 0, 0, 0], ["Mg", "8e", 0.25, 0.2662, 0.25], ["In", "8e", 0.25, 0.4371, 0.25], ["In", "8f", 0, 0.1727, 0.0171]], "relaxed_in": "r²SCAN", "before_relaxation": {"source": "a calculated one from the Alexandria database", "space_group": "Cmce", "cell": {"a": 6.491, "b": 17.246, "c": 8.581}, "sites": [["La", "8f", 0, 0.1033, 0.4021], ["Mg", "4a", 0, 0, 0], ["Mg", "8e", 0.25, 0.267, 0.25], ["In", "8e", 0.25, 0.4381, 0.25], ["In", "8f", 0, 0.1729, 0.0202]]}}, "notes_on_the_results": {"notes": ["No lower state came from starting with parallel or opposed spins."]}, "run_times": {"relaxation_and_ground_state": ["The learned potential PET-MAD, first guess at the structure, which DFT may not use (18 atoms): 14 s on 4 vCPUs (AMD EPYC).", "r²SCAN single point, 2 runs (18 atoms): 36 s (72 k-points, light settings) and 90 s (24 k-points, spin-polarised) on 4 vCPUs (Intel Xeon).", "r²SCAN single point, 8 runs: from 11 s (18 atoms, 72 k-points, spin-polarised, light settings) to 58 s (36 atoms, 36 k-points, spin-polarised, light settings) on 16 vCPUs, summing to 4.8 min.", "r²SCAN relaxation (18 atoms, 96 k-points, 5 steps): 20 s on 16 vCPUs (Intel Xeon).", "r²SCAN single point with band energies (18 atoms, 96 k-points, bands at 98 k-points): 21 s on 16 vCPUs (AMD EPYC).", "Together these used 97 vCPU-minutes."]}}